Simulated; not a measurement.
{"formula": "TiSi2", "space_group": "Fddd", "property": "the elastic constants, and the bulk, shear and Young's moduli", "method": {"name": "small strains, starting from the crystal as relaxed in PBE+D3", "program": "our DFT code", "run_in": "PBE+D3", "as_run": ["Our DFT code strained the relaxed crystal, in PBE+D3."], "in_general": "The cell is strained slightly along each independent direction, its atoms are relaxed, and the elastic constants are read from the stresses, in the ground state's own method and magnetic order. The moduli are Hill's means for a dense polycrystal at 0 K. They say how a perfect crystal gives at first, and nothing of when it yields or breaks. Our DFT code, VASP or ABINIT gives the forces and stresses, and our own scripts fit the constants to them. Outside our DFT code they also relax the atoms, and they correct VASP's stress for its cutoff."}, "notes": ["Our DFT code strained the relaxed crystal, in PBE+D3."], "structure": {"origin_choice": 2, "cell": {"a": 4.732, "b": 8.126, "c": 8.467}, "sites": [["Ti", "8a", 0.125, 0.125, 0.125], ["Si", "16f", 0.125, 0.4616, 0.125]], "relaxed_in": "PBE+D3", "starting_structure": "a measured one from the Crystallography Open Database"}, "values": {"bulk_modulus_in_GPa": 157, "shear_modulus_in_GPa": 125, "Young's_modulus_in_GPa": 296}, "notes_on_the_results": {"notes": ["Elastic constants in GPa (atoms relaxed under strains of about 2%, x along a and y in the plane of a and b): C₁₁ = 350, C₁₂ = 29.5, C₁₃ = 87.9, C₂₂ = 352, C₂₃ = 24.4, C₃₃ = 443, C₄₄ = 76.5, C₅₅ = 112, C₆₆ = 129.", "A polycrystal, by Hill's mean: bulk modulus 157 GPa, shear modulus 125 GPa, Young's modulus 296 GPa, Poisson's ratio 0.19."]}, "run_times": {"this_calculation": ["Our DFT code, PBE+D3 relaxation in a fixed cell for the elastic constants, 6 runs (6 atoms, 15×15×15 k-mesh): from 16 s (5 steps) to 36 s (4 steps) on 16 vCPUs, summing to 2.7 min."]}}